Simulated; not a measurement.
{"formula": "CaRhPdIn", "space_group": "F-43m", "property": "relaxed structure and formation energy", "method": {"name": "r²SCAN", "program": "dft", "known_error": "On alloys and other crystals with few anions or none in our tests, it missed measured formation enthalpies by 0.05 eV per atom and volumes by 1.5% on average. Its competing phases and elements may have used any of our builds. Put on one zero, their energies agreed within 0.13 meV per atom in nine of ten, but about one magnetic run in fifty ended in another state."}, "notes": ["A learned potential took the relaxation's first steps, and DFT finished it. No distortion of lower symmetry was looked for, except any that an order of spins or orbitals brings, so the crystal may be unstable against one.", "The hull is built from a list of measured and predicted phases of these elements, in the same method. Most of those were relaxed by a learned potential and then loosely by DFT, which in a few left the potential's cell as it was.", "In our tests the cohesive energies of 22 transition metals missed by 0.4 eV per atom on average, and a compound carries its elements' errors in proportion.", "The states at the Fermi level are averaged over about 0.1 eV.", "Our list of phases has no other structure of this formula, so none was compared."], "caution": "Some of these results are doubtful; see the notes after them.", "structure": {"cell": {"a": 6.632}, "sites": [["Ca", "4a", 0, 0, 0], ["Rh", "4c", 0.25, 0.25, 0.25], ["Pd", "4d", 0.75, 0.75, 0.75], ["In", "4b", 0.5, 0.5, 0.5]], "relaxed_in": "r²SCAN", "before_relaxation": {"source": "a calculated one from the Alexandria database", "space_group": "F-43m", "cell": {"a": 6.69}, "sites": [["Ca", "4a", 0, 0, 0], ["Rh", "4c", 0.25, 0.25, 0.25], ["Pd", "4d", 0.75, 0.75, 0.75], ["In", "4b", 0.5, 0.5, 0.5]]}}, "values": {"formation_energy_eV_per_atom": -0.579, "energy_above_hull_meV_per_atom": 70, "cohesive_energy_eV_per_atom": 4.09, "band_gap_eV": 0.0, "states_at_fermi_level_per_eV_per_atom": 0.55, "unenhanced_sommerfeld_coefficient_mJ_per_K2_per_mol_of_atoms": 1.29, "density_g_per_cm3": 8.3, "volume_Å3_per_atom": 18.23, "magnetic_order": "none", "dimensions_of_bonding": 3, "is_polar": false, "nearest_neighbours_Å": {"Ca–Pd": 2.87, "Ca–Rh": 2.87, "Rh–In": 2.87}, "neighbours": {"Ca": "4 Pd at 2.87 Å, 4 Rh at 2.87 Å and 6 In at 3.32 Å", "Rh": "4 Ca at 2.87 Å, 4 In at 2.87 Å and 6 Pd at 3.32 Å", "Pd": "4 Ca at 2.87 Å, 4 In at 2.87 Å and 6 Rh at 3.32 Å", "In": "4 Rh at 2.87 Å, 4 Pd at 2.87 Å and 6 Ca at 3.32 Å"}, "lowest_mixture_of_other_formulas": [{"formula": "Ca2Pd3In", "space_group": "R-3m", "share_of_atoms": 0.375, "formation_energy_eV_per_atom": -0.752, "structure_is_from": "Alexandria"}, {"formula": "CaRh6In5", "space_group": "Cmmm", "share_of_atoms": 0.375, "formation_energy_eV_per_atom": -0.546, "structure_is_from": "Alexandria"}, {"formula": "Ca2Pd2In", "space_group": "C2/c", "share_of_atoms": 0.156, "formation_energy_eV_per_atom": -0.768, "structure_is_from": "the Materials Project"}, {"formula": "CaRh2", "space_group": "P6_3/mmc", "share_of_atoms": 0.094, "formation_energy_eV_per_atom": -0.448, "structure_is_by_analogy": true}], "energy_above_that_mixture_meV_per_atom": 70}, "notes_on_the_results": {"notes": ["In a separate calculation of its elastic constants at 0 K, a strain lowered the structure's energy, so it came out mechanically unstable. These values are for it undistorted.", "The formation energy is relative to fcc Ca, fcc Rh, fcc Pd (ferromagnetic in r²SCAN, unlike the real metal; the moments lower that metal by about 10 meV per Pd atom) and tetragonal In.", "No lower state came from starting with parallel or opposed spins. The first, coarse run had moments, which died in the relaxation."]}, "run_times": {"relaxation_and_ground_state": ["The learned potential PET-MAD, first guess at the structure, which DFT may not use (4 atoms): 11 s on 4 vCPUs (AMD EPYC).", "r²SCAN single point, 8 runs: from 6 s (4 atoms, 432 k-points, spin-polarised, light settings) to 21 s (8 atoms, 216 k-points, spin-polarised, light settings) on 4 vCPUs (AMD EPYC), summing to 84 s.", "r²SCAN relaxation, 3 runs (4 atoms, 4 steps): from 12 s (8×8×8 k-mesh, spin-polarised) to 21 s (14×14×14 k-mesh) on 4 vCPUs (AMD EPYC), summing to 46 s.", "r²SCAN single point with band energies (4 atoms, 9×9×9 k-mesh, bands at 108 k-points): 11 s on 4 vCPUs (AMD EPYC).", "Together these used 10 vCPU-minutes."]}}